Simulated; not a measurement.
{"material": "amorphous SiO₂/largely crystalline HfO₂ with an oxide layer of 75% Lu and 25% W", "family": "dipole layers between amorphous silica and largely crystalline hafnia", "design": {"dopant": "W", "codopant": "Lu", "share": 75}, "added_cations_1e14_per_cm2": {"Lu": 5.44, "W": 1.81}, "method": "Learned potentials made this structure. NEP89 quenched the two films, and PET-MAD relaxed them, and then, with every mass set to 25 u, melted the middle of the stack at 5000 K, held it at 3200 K for 4.5 ps, cooled it to 1400 K in 9 ps and then to 100 K, and relaxed it. r²SCAN at 500 eV (PAW, Γ point, dipole correction) then relaxed it for up to 12 steps, towards 0.12 eV/Å. Atoms tagged 0 stayed where the potentials put them, and those tagged 2 moved as one body. The undoped stacks' and crystalline oxides' values were calculated beforehand in the DFT code, with the same PAW files. A threshold shift is the vacuum step of a blank, which is the same stack with a layer of HfO₂, less this stack's.", "check_against_measurements": "This method missed its check: for six elements, differences between mean shifts were 0.32 V off, where 0.25 was allowed and predicting no change gives 0.44. That supports a large change's direction, and not its size. The other quantities are unchecked. No measured shift was compared for Lu. No measured shift was compared for W.", "limits": "There is no silicon channel, gate metal or fixed charge, and the layer was put at the interface by hand. The potentials have no explicit long-range electrostatics. PET-MAD's energies favour large dipoles more than r²SCAN's do, so it probably exaggerates differences between layers. The slab's free faces can set its gap. The melt's height is fixed by an assumed volume for each oxide, which the added thickness mostly repeats.", "note": "This is one small glass. Its step scatters from glass to glass by 0.6 to 1.2 V, depending on the layer, so only the mean of many is a prediction. A state's shares are as the DFT code divides it among the atoms, and another division would give other shares.", "zero_of_the_shifts": "The blank only adds HfO₂ to HfO₂, which should shift nothing, yet its vacuum step lies 0.26 ± 0.05 V from that of the stack with no layer, for an unknown cause. So the zero of these shifts is unsure by about that much, and those from the blank were mostly more negative than the measured ones. This layer's mean shift is negative from the blank and positive from the stack with no layer, so the calculation doesn't show which way it moves a threshold.", "threshold_shift_of_all_cells_V": {"mean": -0.104, "standard_error": 0.07, "cells": 127, "mean_from_the_stack_with_no_layer": 0.164}, "r2SCAN": {"vacuum_step_hafnia_less_silica_eV": -2.606, "slab_gap_eV": 2.854, "highest_filled_state_shares": {"O": 0.92, "Si": 0.03, "Hf": 0.0, "Lu": 0.05, "W": 0.0}, "lowest_empty_state_shares": {"O": 0.38, "Si": 0.0, "Hf": 0.05, "Lu": 0.02, "W": 0.54}, "threshold_shift_V": 1.013, "largest_force_left_eV_per_angstrom": 0.1, "dopants": {"Lu": {"effective_coordination_number": 4.62, "oxygen_bond_angstrom": 2.17, "share_of_its_oxygens_on_Si": 0.39, "share_of_its_oxygens_on_Hf": 0.54}, "W": {"effective_coordination_number": 4.76, "oxygen_bond_angstrom": 1.849, "share_of_its_oxygens_on_Si": 0.1, "share_of_its_oxygens_on_Hf": 0.5}}, "Si_O_Si_bridges": 41, "oxygens_on_one_Si": 14, "O_O_bonds": 0}, "structure_from_the_learned_potentials": {"cell_angstrom": [10.5, 10.5, 29.0], "elements": "O O O Si O O Si O O Si Si Si O O Si Si O Si O Si O Si Si Si O O Si O Si O O O Si Si O O Si O O Si O O Si O O O O O O O O O O Si O Si Si O O Si O O O O O O O O Si O O O O O O O Hf Hf Hf Hf Hf Hf O Hf O Hf O O O O Hf O Hf O O O Hf O O Hf O O O O O O Hf Hf O O O O Hf Hf O O O O O O O O O O Hf O O O O O Hf Hf Hf Hf O Hf O Hf O O O O O Hf Lu O O O O O Lu Lu W O O Lu Lu Lu O O O O O O O O W", "tags": "10010000100000111011110111110010001010000100001011110011000110000111010121122221211111121222112222112211111121212121211121222121221122221212122111111111111111111111111", "positions_angstrom": [[10.204, 10.064, 10.704], [1.394, 6.51, 7.337], [8.62, 4.161, 5.079], [0.717, 6.669, 10.952], [8.257, 10.079, 8.619], [5.277, 7.773, 5.551], [3.845, 8.242, 6.119], [9.301, 0.424, 6.518], [4.296, 6.68, 11.989], [4.896, 7.31, 8.83], [1.675, 0.043, 8.705], [8.517, 4.153, 8.207], [9.757, 8.275, 7.251], [2.667, 0.768, 7.668], [8.681, 10.002, 10.214], [6.43, 1.5, 11.092], [5.106, 0.51, 11.018], [6.628, 7.547, 6.405], [4.478, 5.878, 9.514], [3.604, 1.101, 10.796], [3.831, 2.212, 9.644], [7.567, 7.744, 11.862], [4.367, 3.67, 6.122], [4.6, 8.24, 11.679], [8.624, 3.887, 12.472], [2.147, 6.083, 10.543], [8.659, 5.004, 11.277], [0.651, 3.194, 13.248], [2.022, 5.938, 5.954], [6.277, 7.185, 7.972], [8.118, 8.499, 10.596], [3.202, 4.806, 5.988], [3.911, 0.792, 6.657], [8.727, 9.536, 7.168], [6.388, 2.395, 9.678], [3.847, 7.892, 7.723], [10.057, 5.79, 17.664], [3.892, 2.138, 5.699], [4.679, 3.568, 7.711], [0.535, 7.675, 8.057], [0.061, 2.708, 6.248], [4.971, 8.349, 10.077], [7.195, 4.681, 5.75], [7.486, 8.92, 6.337], [1.434, 8.998, 8.301], [0.747, 5.16, 5.237], [0.692, 8.782, 18.681], [3.81, 9.864, 5.876], [0.094, 7.25, 9.56], [7.77, 0.593, 11.01], [6.137, 8.42, 12.4], [3.767, 2.835, 15.277], [7.202, 4.192, 7.288], [10.064, 4.243, 5.899], [7.57, 6.162, 11.661], [3.655, 5.608, 10.939], [5.148, 2.332, 8.64], [7.341, 6.294, 5.688], [0.371, 0.977, 8.504], [9.768, 3.836, 13.699], [2.8, 1.414, 12.147], [2.702, 7.331, 5.365], [9.688, 4.899, 7.35], [8.979, 2.593, 8.324], [5.714, 4.137, 5.272], [0.886, 7.623, 12.286], [3.589, 4.221, 11.698], [8.327, 4.65, 9.73], [9.943, 1.676, 7.372], [3.435, 9.134, 12.242], [5.21, 1.019, 7.653], [2.465, 0.044, 10.124], [9.888, 0.885, 23.921], [9.85, 3.943, 20.316], [6.783, 1.867, 19.854], [1.138, 3.278, 21.905], [2.891, 4.696, 22.386], [1.138, 2.033, 23.493], [8.144, 7.278, 23.496], [4.291, 4.719, 15.891], [6.39, 4.697, 22.385], [6.678, 0.453, 18.321], [7.02, 0.179, 14.169], [8.81, 2.168, 19.981], [9.777, 4.303, 17.154], [9.73, 8.649, 17.219], [5.86, 4.478, 20.084], [8.15, 8.527, 21.913], [8.224, 9.311, 18.45], [1.14, 5.806, 22.106], [9.891, 9.942, 22.399], [1.142, 8.528, 21.912], [1.281, 3.697, 19.742], [0.885, 10.42, 13.936], [9.894, 8.574, 23.875], [2.89, 8.576, 23.869], [8.14, 2.031, 23.491], [2.888, 3.328, 23.861], [6.0, 7.138, 19.642], [4.61, 8.851, 19.756], [9.889, 3.327, 23.866], [4.639, 0.558, 22.102], [1.196, 1.886, 15.767], [5.986, 4.402, 15.082], [8.424, 1.669, 17.951], [2.478, 0.3, 17.467], [4.569, 5.731, 19.127], [4.056, 1.508, 16.784], [4.642, 5.81, 22.098], [9.874, 0.546, 20.331], [6.387, 3.327, 23.857], [3.054, 4.69, 20.23], [2.888, 9.944, 22.395], [4.693, 2.76, 19.835], [2.895, 6.133, 23.914], [0.427, 2.328, 18.533], [8.142, 0.554, 22.106], [4.342, 6.372, 17.178], [2.901, 9.778, 20.323], [9.759, 7.295, 20.499], [2.889, 0.888, 23.917], [4.749, 1.078, 18.736], [1.137, 0.556, 22.108], [4.637, 3.284, 21.902], [6.389, 9.945, 22.394], [4.294, 3.684, 17.909], [6.391, 6.134, 23.913], [3.452, 0.118, 15.293], [8.145, 3.278, 21.904], [8.142, 5.807, 22.102], [9.919, 2.344, 16.702], [7.923, 7.876, 19.834], [4.638, 2.033, 23.487], [4.643, 7.28, 23.492], [9.89, 6.132, 23.918], [9.891, 4.693, 22.39], [1.783, 8.622, 15.734], [1.141, 7.279, 23.497], [3.276, 7.257, 19.622], [6.392, 8.576, 23.866], [8.82, 6.754, 18.201], [4.641, 8.532, 21.91], [6.387, 0.887, 23.915], [1.132, 7.442, 20.014], [2.69, 3.204, 13.266], [6.446, 9.666, 20.247], [8.348, 8.129, 13.262], [5.542, 8.315, 14.999], [5.135, 9.261, 17.855], [10.034, 5.308, 14.282], [1.405, 9.801, 11.973], [3.937, 8.424, 16.35], [1.584, 0.049, 15.564], [6.306, 2.328, 12.456], [2.65, 2.179, 19.917], [6.784, 2.559, 14.44], [1.052, 6.655, 14.456], [1.402, 0.444, 19.303], [2.792, 5.456, 14.75], [0.067, 6.852, 16.508], [10.185, 5.505, 11.367], [8.196, 8.776, 15.801], [10.371, 10.48, 16.631], [6.026, 1.246, 16.491], [8.973, 2.836, 14.851], [0.816, 5.68, 18.8], [7.1, 8.968, 14.409]]}, "structure_after_r2SCAN": {"cell_angstrom": [10.5, 10.5, 29.0], "elements": "O O O Si O O Si O O Si Si Si O O Si Si O Si O Si O Si Si Si O O Si O Si O O O Si Si O O Si O O Si O O Si O O O O O O O O O O Si O Si Si O O Si O O O O O O O O Si O O O O O O O Hf Hf Hf Hf Hf Hf O Hf O Hf O O O O Hf O Hf O O O Hf O O Hf O O O O O O Hf Hf O O O O Hf Hf O O O O O O O O O O Hf O O O O O Hf Hf Hf Hf O Hf O Hf O O O O O Hf Lu O O O O O Lu Lu W O O Lu Lu Lu O O O O O O O O W", "tags": "10010000100000111011110111110010001010000100001011110011000110000111010121122221211111121222112222112211111121212121211121222121221122221212122111111111111111111111111", "positions_angstrom": [[10.196, 10.057, 10.669], [1.394, 6.51, 7.337], [8.62, 4.161, 5.079], [0.685, 6.662, 10.926], [8.257, 10.079, 8.619], [5.277, 7.773, 5.551], [3.845, 8.242, 6.119], [9.301, 0.424, 6.518], [4.303, 6.68, 11.979], [4.896, 7.31, 8.83], [1.675, 0.043, 8.705], [8.517, 4.153, 8.207], [9.757, 8.275, 7.251], [2.667, 0.768, 7.668], [8.671, 9.994, 10.198], [6.425, 1.482, 11.039], [5.105, 0.482, 10.993], [6.628, 7.547, 6.405], [4.461, 5.885, 9.511], [3.616, 1.103, 10.786], [3.844, 2.228, 9.658], [7.554, 7.769, 11.822], [4.367, 3.67, 6.122], [4.575, 8.242, 11.658], [8.524, 3.905, 12.374], [2.121, 6.057, 10.581], [8.581, 5.053, 11.224], [0.551, 3.159, 13.003], [2.022, 5.938, 5.954], [6.277, 7.185, 7.972], [8.122, 8.479, 10.546], [3.202, 4.806, 5.988], [3.911, 0.792, 6.657], [8.727, 9.536, 7.168], [6.416, 2.366, 9.634], [3.847, 7.892, 7.723], [9.854, 5.994, 17.45], [3.892, 2.138, 5.699], [4.679, 3.568, 7.711], [0.535, 7.675, 8.057], [0.061, 2.708, 6.248], [4.935, 8.365, 10.064], [7.195, 4.681, 5.75], [7.486, 8.92, 6.337], [1.434, 8.998, 8.301], [0.747, 5.16, 5.237], [0.535, 9.054, 18.507], [3.81, 9.864, 5.876], [0.084, 7.242, 9.544], [7.76, 0.565, 11.022], [6.123, 8.465, 12.336], [3.721, 2.956, 15.153], [7.202, 4.192, 7.288], [10.064, 4.243, 5.899], [7.491, 6.188, 11.651], [3.651, 5.609, 10.931], [5.148, 2.332, 8.64], [7.341, 6.294, 5.688], [0.371, 0.977, 8.504], [9.719, 3.838, 13.523], [2.803, 1.407, 12.134], [2.702, 7.331, 5.365], [9.688, 4.899, 7.35], [8.979, 2.593, 8.324], [5.714, 4.137, 5.272], [0.837, 7.652, 12.236], [3.6, 4.218, 11.683], [8.267, 4.699, 9.692], [9.943, 1.676, 7.372], [3.413, 9.113, 12.261], [5.21, 1.019, 7.653], [2.48, 0.044, 10.115], [9.739, 1.214, 23.645], [9.72, 4.278, 20.052], [6.677, 2.188, 19.582], [0.989, 3.608, 21.629], [2.742, 5.025, 22.11], [0.989, 2.362, 23.217], [7.995, 7.607, 23.22], [4.244, 4.849, 15.746], [6.241, 5.026, 22.11], [6.634, 0.688, 18.109], [6.903, 0.305, 13.981], [8.69, 2.506, 19.709], [9.578, 4.498, 16.974], [9.623, 8.874, 17.0], [5.749, 4.784, 19.877], [8.001, 8.856, 21.638], [8.134, 9.557, 18.254], [0.991, 6.135, 21.83], [9.742, 10.271, 22.123], [0.993, 8.857, 21.637], [1.164, 4.002, 19.486], [0.753, 10.556, 13.801], [9.745, 8.903, 23.6], [2.741, 8.905, 23.593], [7.99, 2.36, 23.215], [2.739, 3.658, 23.585], [5.852, 7.47, 19.428], [4.455, 9.23, 19.459], [9.74, 3.656, 23.59], [4.49, 0.887, 21.826], [1.132, 2.088, 15.56], [5.928, 4.535, 14.934], [8.329, 1.888, 17.723], [2.343, 0.519, 17.298], [4.46, 6.055, 18.938], [3.986, 1.588, 16.595], [4.492, 6.139, 21.822], [9.712, 0.865, 20.092], [6.238, 3.656, 23.581], [2.869, 5.074, 19.981], [2.739, 10.273, 22.119], [4.608, 3.01, 19.573], [2.746, 6.462, 23.638], [0.305, 2.6, 18.332], [7.993, 0.883, 21.831], [4.293, 6.548, 16.974], [2.767, 10.122, 20.082], [9.631, 7.522, 20.285], [2.74, 1.217, 23.641], [4.657, 1.248, 18.57], [0.988, 0.885, 21.832], [4.488, 3.613, 21.627], [6.24, 10.274, 22.119], [4.228, 3.901, 17.733], [6.242, 6.463, 23.638], [3.327, 0.246, 15.108], [7.996, 3.608, 21.629], [7.993, 6.136, 21.826], [9.833, 2.531, 16.495], [7.795, 8.113, 19.599], [4.489, 2.363, 23.211], [4.494, 7.609, 23.217], [9.741, 6.461, 23.643], [9.742, 5.022, 22.115], [1.611, 8.802, 15.648], [0.992, 7.608, 23.221], [3.145, 7.62, 19.296], [6.243, 8.905, 23.59], [8.64, 6.961, 18.018], [4.492, 8.861, 21.634], [6.238, 1.216, 23.639], [0.997, 7.678, 19.774], [2.597, 3.22, 13.192], [6.305, 9.989, 19.98], [8.324, 8.211, 13.207], [5.448, 8.434, 14.84], [4.98, 9.513, 17.534], [10.036, 5.273, 14.165], [1.387, 9.817, 11.918], [3.807, 8.525, 16.12], [1.465, 0.23, 15.415], [6.239, 2.39, 12.335], [2.553, 2.498, 19.665], [6.705, 2.671, 14.299], [0.942, 6.738, 14.329], [1.241, 0.728, 19.094], [2.687, 5.576, 14.668], [-0.152, 7.045, 16.281], [10.109, 5.544, 11.346], [8.062, 8.991, 15.674], [10.249, 10.727, 16.462], [5.968, 1.426, 16.296], [8.905, 2.885, 14.687], [0.669, 5.948, 18.528], [6.994, 9.1, 14.244]]}, "run_times": ["melt and quench of 2 cells with the learned potential PET-MAD, 64 runs (167 atoms): 3,317 to 6,830 s each on 4 vCPUs (AMD EPYC).", "r²SCAN relaxation, 128 runs (167 atoms): 148 to 882 s each on 16 vCPUs (AMD EPYC, Intel Xeon).", "HSE06 single point, 4 runs (167 atoms): 535 to 853 s each on 16 vCPUs (AMD EPYC, Intel Xeon)."]}